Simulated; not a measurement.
{"formula": "Na2CuSi4O10", "space_group": "P-1", "property": "relaxed structure and formation energy", "method": {"name": "r²SCAN", "program": "dft", "known_error": "On oxides and halides in our tests, it missed measured formation enthalpies by 0.07 eV per atom and volumes by 1% on average. Its competing phases and elements may have used any of our builds. Put on one zero, their energies agreed within 0.13 meV per atom in nine of ten, but about one magnetic run in fifty ended in another state."}, "notes": ["A learned potential took the relaxation's first steps, and DFT finished it. No distortion of lower symmetry was looked for, except any that an order of spins or orbitals brings, so the crystal may be unstable against one.", "The hull is built from a list of measured and predicted phases of these elements, in the same method. Most of those were relaxed by a learned potential and then loosely by DFT, which in a few left the potential's cell as it was.", "In our tests the cohesive energies of 22 transition metals missed by 0.4 eV per atom on average, and a compound carries its elements' errors in proportion.", "A label such as Na1 counts that element's sites, in the structure's order.", "The formation energy is relative to bcc Na, fcc Cu, diamond Si and O₂ molecules.", "Our list of phases has no other structure of this formula, so none was compared.", "r²SCAN can choose the wrong magnetic order, or give one to a crystal that really has none."], "caution": "Some of these results are doubtful; see the notes after them.", "values": {"formation_energy_eV_per_atom": -2.594, "energy_above_hull_meV_per_atom": 7, "cohesive_energy_eV_per_atom": 5.72, "band_gap_eV": 2.14, "gap_is_direct": false, "least_direct_gap_eV": 2.2, "density_g_per_cm3": 2.97, "volume_Å3_per_atom": 12.55, "magnetic_order": "antiferromagnetic", "kind_of_order_is_decided_in_this_method": false, "net_moment_μB_per_formula_unit": 0.0, "dimensions_of_bonding": 3, "is_polar": false, "nearest_neighbours_Å": {"Si–O": 1.58, "Cu–O": 1.93, "Na–O": 2.33}, "neighbours": {"Na1": "7 O at 2.37 to 2.71 Å", "Na2": "7 O (6 at 2.33 to 2.71 and 1 at 3.05 Å) [1 more O at 3.62 Å]", "Cu": "5 O (4 at 1.93 to 1.98 and 1 at 2.58 Å)", "Si1, Si2, Si3 and Si4": "4 O at 1.58 to 1.65 Å [SiO₄ tetrahedron, angles 101 to 117°]", "O1 and O8": "1 Si at 1.58 to 1.59 Å, 1 Cu at 1.97 to 1.98 Å (Si–O–Cu 119 to 131°) and 2 Na at 2.48 to 2.55 Å", "O2": "2 Si at 1.64 Å (129° apart) and 2 Na at 2.47 and 2.53 Å", "O3": "2 Si at 1.65 Å (127° apart) and 2 Na at 2.46 and 3.05 Å", "O4": "1 Si at 1.58 Å, 1 Cu at 1.93 Å (Si–O–Cu 125°) and 1 Na at 2.33 Å", "O5 and O6": "2 Si at 1.62 to 1.65 Å (141 to 158° apart) and 1 Na at 2.37 to 2.64 Å", "O7 and O10": "2 Si at 1.63 to 1.64 Å (136 to 140° apart) and 1 Na at 2.71 Å", "O9": "1 Si at 1.58 Å, 2 Cu at 1.96 and 2.58 Å and 1 Na at 2.39 Å"}, "shortest_distances_of_other_pairs_Å": {"Si–Si": 2.95, "Na–Si": 3.05, "Cu–Si": 3.07, "Na–Cu": 3.26, "Cu–Cu": 3.4, "Na–Na": 3.46}, "lowest_mixture_of_other_formulas": [{"formula": "Na2Si2O5", "space_group": "P2_1/c", "share_of_atoms": 0.529, "formation_energy_eV_per_atom": -2.728, "structure_is_from": "the Materials Project"}, {"formula": "SiO2", "space_group": "P3_221", "share_of_atoms": 0.353, "formation_energy_eV_per_atom": -3.021, "structure_is_from": "the Materials Project"}, {"formula": "CuO", "space_group": "C2/c", "share_of_atoms": 0.118, "formation_energy_eV_per_atom": -0.771, "structure_is_from": "the Materials Project"}], "energy_above_that_mixture_meV_per_atom": 7}, "measured": ["Measured at an unlisted temperature: a = 6.944 Å, b = 7.637 Å, c = 9.722 Å, α = 105.71°, β = 98.91° and γ = 115.06° (Kawamura and Kawahara, Acta Crystallographica B 33, 1071, 1977; COD 2106070). The relaxed volume is 0.2% smaller. In the measured cell, the relaxed fractional coordinates put every atom within 0.08 Å of its measured place.", "Measured: density 2.9 g/cm³ (litidionite type, triclinic, single crystal).", "Measured: volume 13.15 Å³/atom (diffraction).", "Measured: volume 12.58 Å³/atom (diffraction)."], "structure": {"cell": {"a": 6.934, "b": 7.603, "c": 9.723, "alpha": 105.57, "beta": 98.66, "gamma": 115.01}, "sites": [["Na", "2i", 0.187, 0.2758, 0.0243], ["Na", "2i", 0.1854, 0.6421, 0.4207], ["Cu", "2i", 0.3115, 0.3566, 0.5731], ["Si", "2i", 0.0647, 0.8718, 0.7512], ["Si", "2i", 0.2751, 0.6447, 0.8524], ["Si", "2i", 0.354, 0.1057, 0.2648], ["Si", "2i", 0.4557, 0.7476, 0.1908], ["O", "2i", 0.0346, 0.2757, 0.4197], ["O", "2i", 0.1007, 0.0512, 0.1804], ["O", "2i", 0.1103, 0.75, 0.8588], ["O", "2i", 0.165, 0.4318, 0.7144], ["O", "2i", 0.2911, 0.0931, 0.7981], ["O", "2i", 0.3202, 0.6121, 0.0115], ["O", "2i", 0.3411, 0.8846, 0.2611], ["O", "2i", 0.433, 0.5815, 0.2658], ["O", "2i", 0.458, 0.2749, 0.4299], ["O", "2i", 0.4866, 0.1782, 0.1478]], "relaxed_in": "r²SCAN", "before_relaxation": {"source": "a measured one from the Crystallography Open Database", "space_group": "P-1", "cell": {"a": 6.944, "b": 7.637, "c": 9.722, "alpha": 105.71, "beta": 98.91, "gamma": 115.06}, "sites": [["Na", "2i", 0.1796, 0.2796, 0.0209], ["Na", "2i", 0.1833, 0.6474, 0.4205], ["Cu", "2i", 0.3168, 0.3611, 0.5741], ["Si", "2i", 0.0656, 0.8717, 0.7494], ["Si", "2i", 0.2787, 0.6478, 0.8539], ["Si", "2i", 0.3534, 0.1085, 0.2633], ["Si", "2i", 0.4547, 0.7522, 0.1921], ["O", "2i", 0.0361, 0.2738, 0.421], ["O", "2i", 0.0978, 0.0518, 0.1811], ["O", "2i", 0.114, 0.7517, 0.8558], ["O", "2i", 0.1717, 0.4357, 0.7174], ["O", "2i", 0.2921, 0.0911, 0.7951], ["O", "2i", 0.3191, 0.6172, 0.0125], ["O", "2i", 0.3414, 0.8898, 0.2601], ["O", "2i", 0.4307, 0.5889, 0.2678], ["O", "2i", 0.4608, 0.2808, 0.4269], ["O", "2i", 0.4813, 0.1776, 0.1444]]}}, "notes_on_the_results": {"notes": ["The lowest orders that were compared lie within 1 meV per magnetic atom of each other, so in this method the crystal would order only below about 10 K, if at all, unless other pairs of spins couple more strongly.", "Through its 7 O, Na1 shares edges with 2 Na and 4 Si, and corners with 1 Cu and 5 Si. Through its 7 O, Na2 shares edges with 2 Na, 3 Cu and 3 Si, and corners with 3 Si. Through its 5 O, Cu shares edges with 3 Na and 1 Cu, and corners with 1 Na and 5 Si. Through its 4 O, each Si shares edges with 1 to 3 Na, and corners with 1 to 3 Na, 1 to 2 Cu and 3 Si (Si–O–Si 127 to 158°).", "The relaxed crystal is itself among the listed phases, one from the Materials Project, and the Materials Project or the COD lists a sample in its space group.", "The magnetic order is undecided, since the lowest states are too close to rank with confidence.", "The gap depends on the order: in r²SCAN and on the same k-points, another state, with a net moment of 1.0 μB per formula unit, has a gap that is 0.06 eV narrower.", "The band gap is indirect, from the zone-boundary point k = (0, 0.5, 0) to the zone-boundary point k = (0.5, −0.5, 0.5). The least direct gap lies at the zone-boundary point k = (0.5, −0.5, 0). Here k is in the reciprocal axes of the conventional cell.", "Without a U, the gap in r²SCAN of a compound with moments on an open d shell can be several times too narrow."]}, "run_times": {"relaxation_and_ground_state": ["The learned potential PET-MAD, first guess at the structure, which DFT may not use (34 atoms): 17 s on 4 vCPUs (Intel Xeon).", "r²SCAN single point, 22 runs: from 9 s (34 atoms, 24 k-points, light settings) to 65 s (34 atoms, 100 k-points, spin-polarised) on 16 vCPUs (AMD EPYC), summing to 7.8 min.", "r²SCAN relaxation (34 atoms, 24 k-points, spin-polarised, 6 steps): 30 s on 16 vCPUs (AMD EPYC).", "r²SCAN single point with band energies, 2 runs (34 atoms, 100 k-points, spin-polarised): 99 s (bands at 53 k-points) and 2.6 min (bands at 106 k-points) on 16 vCPUs (AMD EPYC).", "Together these used 3.4 vCPU-hours."]}}